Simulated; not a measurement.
{"formula": "ZnTiF6", "space_group": "Fm-3m", "property": "dielectric response", "method": {"name": "r²SCAN perturbation theory, at 0 K", "program": "dft"}, "notes": ["The indices and the reflectance, at normal incidence, hold well below the gap and above the vibrations, and the polarisability is by Clausius and Mossotti's relation.", "Tensors have x along a and y in the plane of a and b, and a Born tensor is that of the atom at its site's listed position, with a row for each direction of the field.", "The listed frequencies are harmonic, at Γ and transverse, with each degenerate set given once, and a negative one is imaginary. Stability away from Γ wasn't calculated.", "The remaining notes are on the crystal's structure and ground state.", "The gap of a halide in r²SCAN is typically 25 to 35% too narrow, by our tests."], "caution": "Some of these results are doubtful; see the notes after them.", "values": {"static_permittivity": null, "electronic_permittivity": 2.37, "ionic_permittivity": null, "refractive_index": 1.54, "principal_refractive_indices": [1.538, 1.538, 1.538], "birefringence": 0.0, "reflectance_below_the_gap": 0.045, "electronic_polarisability_Å3_per_formula_unit": 8.71, "static_permittivity_tensor": null, "electronic_permittivity_tensor": [[2.37, 0, 0], [0, 2.37, 0], [0, 0, 2.37]], "born_charges_e": [{"site": "Zn", "mean": 2.77}, {"site": "Ti", "mean": 4.72}, {"site": "F", "mean": -1.25, "tensor": [[-2.54, 0, 0], [0, -0.6, 0], [0, 0, -0.6]]}], "infrared_active_frequencies_cm-1": [177, 334, 560], "permittivity_that_each_adds": null, "other_optical_frequencies_cm-1": [-44, 151, 278, 464, 682], "highest_polar_longitudinal_frequency_cm-1": 722}, "structure": {"cell": {"a": 7.756}, "sites": [["Zn", "4a", 0, 0, 0], ["Ti", "4b", 0.5, 0.5, 0.5], ["F", "24e", 0.2591, 0, 0]], "relaxed_in": "r²SCAN", "starting_structure": "a calculated one from the Open Quantum Materials Database"}, "ground_state": {"method": "r²SCAN", "program": "dft", "energy_above_hull_meV_per_atom": 8, "magnetic_order": "none"}, "notes_on_the_results": {"notes": ["The static permittivity is too unsure to count as a result. A vibration at Γ is imaginary, at 44i cm⁻¹, so in r²SCAN the crystal would distort, unless zero-point motion or heat holds it. The ions' response holds only at a minimum. Moving the atoms along the vibration at 44i cm⁻¹ would lower the space group to I4/m, R-3 or C2/m, or further, depending on how its components are combined. As calculated, the static permittivity would be 7.81.", "The lowest optical vibration's kinetic energy is 100% F, and the highest one's 100% F.", "The structure's symmetry forbids piezoelectricity.", "The remaining notes are on the crystal's structure and ground state.", "The crystal lies 8 meV per atom above another structure of this formula, one from the Materials Project in space group R-3."], "on_the_method": {"known_error": "In our tests against measurements, in r²SCAN, electronic permittivities under 5, in transition metals' compounds, were typically 10% off (4 crystals)."}}, "run_times": {"this_property": ["r²SCAN DFPT Γ-point phonons, permittivity and Born charges with their ground state (8 atoms, 5×5×5 k-mesh, further k-points of its own for the field's response): 38 s on 4 vCPUs (Intel Xeon)."]}}